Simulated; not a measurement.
{"formula": "Cu3Ga", "space_group": "Pm-3m", "property": "optical response and colour of a metal", "method": {"name": "r²SCAN", "program": "dft", "known_error": "In our tests on 21 metals, its reflectance near 633 nm missed the measured one by 4 percentage points in the median, but by 19 to 28 in copper, TiN and AuAl₂, and in an earlier test by 38 in VN."}, "notes": ["The spectrum is that of independent particles, without local fields or spin–orbit coupling. The free electrons' damping isn't calculated, but taken as 0.1 eV. The transitions between bands are smeared by 0.1 eV, and their lifetimes, which would smooth peaks and dips, are left out.", "A reflectance is a flat surface's at normal incidence, and the colour is that of its mirror reflection in daylight. They and ε are means over polarisations. The film is free-standing and has that mean ε, and the sunlight is AM1.5G. The sphere is far smaller than the wavelength, and a value for a range is a mean over photon energy. The dip is the lowest clear local minimum from 390 to 750 nm, and its place is only rough.", "r²SCAN puts the filled d bands of Cu too high, so any transitions from them begin too low, in a true metal by some tenths of an eV.", "The lowest plasmon is taken as the first energy at which ε₁ rises through zero with an ε₂ under 2, or under 5 if that zero is sharp. The strongest peak of energy loss can lie far higher. Over 8 eV ε₁ often grazes zero, so the plasmon can be many eV wide, and another zero could have counted. Its energy hasn't been tested against measurement."], "caution": "The crystal's structure or ground state is in some doubt; see the notes after the results.", "values": {"unscreened_plasma_energy_of_free_electrons_eV": 8.96, "lowest_plasmon_eV": 15.53, "interband_onset_eV": null, "reflectance_percent": {"450 nm": 65, "550 nm": 67, "633 nm": 65, "650 nm": 66}, "permittivity_at_633_nm": {"ε1": -9.3, "ε2": 12}, "dip_in_reflectance": {"wavelength_nm": 600, "reflectance_percent": 64}, "interband_ε2": {"0.5 eV": 38, "0.75 eV": 15, "1 eV": 4.7, "1.25 eV": 2.7, "1.5 eV": 3.4, "2 eV": 12, "3 eV": 6.3, "5 eV": 6.7}, "plasmonic_quality_−ε1/ε2_at_633_nm": 0.75, "colour_CIELAB": {"L*": 85, "a*": -4, "b*": 2, "C*": 4}, "sunlight_absorbed_by_an_opaque_piece_percent": 21, "daylight_through_a_10_nm_film_percent": 29, "absorption_of_a_small_sphere_in_water_um2_per_um3": {"400 to 700 nm": 24, "700 to 1350 nm": 2.1}, "mean_interband_ε2_from_800_to_2500_nm": 11}, "structure": {"cell": {"a": 3.648}, "sites": [["Cu", "3c", 0, 0.5, 0.5], ["Ga", "1a", 0, 0, 0]], "relaxed_in": "r²SCAN", "starting_structure": "a calculated one from the Materials Project"}, "ground_state": {"method": "r²SCAN", "program": "dft", "energy_above_hull_meV_per_atom": 10, "magnetic_order": "none"}, "notes_on_the_results": {"notes": ["With the transitions between bands, the lowest plasmon lies at 15.53 eV, where the mean ε₁ rises through zero and ε₂, with the free electrons' part, is 1.1.", "Up to 8 eV, the mean ε₂ of the transitions between bands has local peaks of 14 at 2.2 eV and 8.8 at 4.0 eV. It is already over 1 at 0.3 eV, the lowest energy that is looked at, so no onset is given. A clear window, in which it stays under 1 just above the plasmon, is looked for only where the plasmon lies under 5 eV.", "Between 0.5 and 5 eV, a small sphere of it in water absorbs with its most prominent peak at 4.29 eV, where its cross-section for each volume is 64 μm² per μm³ and ε is −1.8 + 6.8i. The sphere's plasmon needs ε₁ near −3.5 and a small ε₂.", "The remaining notes are on the crystal's structure and ground state.", "The crystal lies 10 meV per atom above another structure of this formula, one built by analogy with a form of Cu₃Al, in space group Pmmn."]}, "run_times": {"this_property": ["r²SCAN single point with independent-particle optics (4 atoms, 1,372 k-points, 53 bands, k·p interpolation between the k-points): 40 s on 4 vCPUs (Intel Xeon)."]}}